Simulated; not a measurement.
{"formula": "Cs2RbMgI5", "space_group": "Immm", "property": "spin–orbit splittings at the band edges", "method": {"name": "r²SCAN with spin–orbit coupling", "program": "dft", "known_error": "In our tests on 11 semiconductors with no atom heavier than tellurium, r²SCAN's split-off energies were typically 5% under the measured ones (in Carrier and Wei, arXiv:cond-mat/0403409), while its gaps are usually too narrow, and its spin splittings have had only one test against measurement (Sakano et al., arXiv:1205.3005)."}, "notes": ["The bands, and so the gap, were made self-consistent with spin–orbit coupling, with no atom moved.", "The crystal has an inversion, which with time reversal keeps every level twofold, so no band's spins are split.", "Coordinates of k are in the reciprocal axes of the conventional cell.", "The remaining notes are on the crystal's structure and ground state.", "The gap of a halide in r²SCAN+rVV10 is typically 25 to 35% too narrow, by our tests.", "With spin–orbit coupling a gap in r²SCAN+rVV10 is usually too narrow, so it needn't be nearer the real one than the gap without."], "structure": {"cell": {"a": 5.655, "b": 8.423, "c": 17.878}, "sites": [["Cs", "4i", 0, 0, 0.2925], ["Rb", "2b", 0, 0.5, 0.5], ["Mg", "2d", 0.5, 0, 0.5], ["I", "2c", 0.5, 0.5, 0], ["I", "8l", 0, 0.2492, 0.116]], "relaxed_in": "r²SCAN+rVV10", "starting_structure": "a calculated one from the Alexandria database"}, "values": {"r²SCAN_gap_without_the_coupling_eV": 3.72, "r²SCAN_gap_with_the_coupling_eV": 3.6, "valence_top_at": "near k = (0.26, 0.01, 0.4)", "conduction_bottom_at": "Γ", "valence_spin_splitting_meV": 0, "valence_spin_splitting_coefficient_α_eV_Å": 0, "conduction_spin_splitting_meV": 0, "conduction_spin_splitting_coefficient_α_eV_Å": 0}, "ground_state": {"method": "r²SCAN+rVV10", "program": "dft", "energy_above_hull_meV_per_atom": 60, "magnetic_order": "none"}, "notes_on_the_results": {"notes": ["Without the coupling, neither edge is a threefold level that lies clear of the other bands, so no split-off energy is given."]}, "run_times": {"this_property": ["r²SCAN single point, 2 runs (9 atoms): 11 s (24 k-points) and 22 s (120 k-points) on 4 vCPUs (Intel Xeon).", "r²SCAN single point with band energies (9 atoms, 24 k-points, bands at 58 k-points): 16 s on 16 vCPUs (Intel Xeon).", "r²SCAN single point with band energies (9 atoms, 24 k-points, bands at 16 k-points): 16 s on 4 vCPUs (Intel Xeon).", "r²SCAN+SOC single point with band energies (9 atoms, 24 k-points, with a search for the band edges over many further k-points): 20 s on 16 vCPUs (Intel Xeon).", "Together these used 13 vCPU-minutes."]}}